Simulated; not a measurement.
{"formula": "Mg2IrPt", "space_group": "P4/mmm", "property": "Bader charges", "method": {"name": "r²SCAN, with Bader's analysis of the density", "program": "our DFT code", "known_error": "In our tests on over 100 crystals, our DFT code's and VASP's mean charges of an element differed by 0.01 e in the median, and by about 0.3 e at most, in perchlorates, where our DFT code's match a calculation with all the electrons."}, "notes": ["A Bader charge is not an oxidation state: in a salt it's usually smaller, and in an alloy it also counts how the atoms share the space.", "Our own script averages the atoms' charges, and gives any maximum of the density on a bond between two like atoms of a non-metal or metalloid to those atoms.", "Electrons between the atoms, as in an electride, count as an atom's unless the density has a maximum there.", "The values leave out spin–orbit coupling."], "values": {"mean_charges_e": {"Mg": 1.62, "Ir": -1.67, "Pt": -1.58}, "mean_basin_volumes_Å3": {"Mg": 4.9, "Ir": 25.5, "Pt": 24.8}}, "structure": {"cell": {"a": 4.312, "c": 3.231}, "sites": [["Mg", "2e", 0, 0.5, 0.5], ["Ir", "1a", 0, 0, 0], ["Pt", "1c", 0.5, 0.5, 0]], "relaxed_in": "r²SCAN", "starting_structure": "a calculated one from the Alexandria database"}, "ground_state": {"method": "r²SCAN", "program": "our DFT code", "energy_above_hull_meV_per_atom": 31, "magnetic_order": "none"}, "run_times": {"this_property": ["Our DFT code, r²SCAN single point with Bader charges (4 atoms, 3,388 k-points): 13 s on 4 vCPUs (AMD EPYC)."]}}